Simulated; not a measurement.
{"formula": "HfN", "space_group": "Fm-3m", "property": "relaxed structure and ground state", "method": {"name": "BEEF-vdW", "program": "VASP 6.6.1", "in_general": "The crystal is relaxed with density functional theory in VASP, a plane-wave PAW code, using BEEF-vdW, a nonlocal van der Waals functional that was trained on molecules, solids and surfaces, with spin. DFT starts from a learned potential's guess (PET-MAD or PET-OMat) where that lies near the starting structure, and from the starting structure too where the guess goes far. A few collinear magnetic orders are tried wherever a moment survives, and the relaxation keeps the starting symmetry unless such an order lowers it. All this is at 0 K, for perfectly ordered crystals, without zero-point energy, spin–orbit coupling or a Hubbard U. VASP gives the energies, forces and stresses, and our own optimiser moves the atoms and the cell, with the stress corrected for the finite cutoff."}, "structure": {"cell": {"a": 4.55}, "sites": [["Hf", "4a", 0, 0, 0], ["N", "4b", 0.5, 0.5, 0.5]], "relaxed_in": "BEEF-vdW", "starting_structure": "a measured one from the Crystallography Open Database", "before_relaxation": {"space_group": "Fm-3m", "cell": {"a": 4.518}, "sites": [["Hf", "4a", 0, 0, 0], ["N", "4b", 0.5, 0.5, 0.5]]}}, "values": {"volume_Å3_per_atom": 11.78, "density_g_per_cm3": 13.57, "formation_energy_eV_per_atom": -1.602, "band_gap_eV": 0.0, "magnetic_order": "none"}, "measured": ["Measured at an unlisted temperature: a = 4.518 Å (Rudy, Metallurgical Transactions 1, 1249, 1970; COD 1539063). The relaxed volume is 2.1% larger."], "notes_on_the_results": {"notes": ["Relaxed HfN: space group Fm-3m, 2 atoms in the primitive cell, 11.78 Å³ per atom, 13.57 g/cm³", "Neighbours: Hf has 6 N at 2.28 Å and 12 Hf at 3.22 Å [HfN₆ octahedron]. N has 6 Hf at 2.28 Å.", "Formation energy: −1.602 eV per atom, from hcp Hf (space group P6_3/mmc) and N₂ molecules.", "Magnetism: no moments. No lower state came from starting with parallel spins.", "Band gap (BEEF-vdW): none, so it is a metal. The density of states at the Fermi level, averaged over about 0.1 eV, is 0.32 per eV per atom."]}, "run_times": {"this_calculation": ["VASP, BEEF-vdW single point, 3 runs (2 atoms, light settings): from 12 s (12×12×12 k-mesh) to 15 s (12×12×12 k-mesh, spin-polarised) on 16 vCPUs (AMD EPYC), summing to 40 s.", "The learned potential PET-OMat, finite-difference Hessian to precondition DFT's relaxation, 2 runs (2 atoms): 8 to 9 s each on 4 vCPUs (AMD EPYC).", "VASP, BEEF-vdW relaxation, 2 runs (2 atoms, 3 steps): 26 s (12×12×12 k-mesh) and 41 s (17×17×17 k-mesh) on 16 vCPUs (AMD EPYC).", "VASP, BEEF-vdW single point with band energies (2 atoms, 12×12×12 k-mesh, bands at 145 k-points): 21 s on 16 vCPUs (AMD EPYC).", "Together these used 35 vCPU-minutes."]}}